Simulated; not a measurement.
{"series": "Permittivity and gap: perovskite CaTiO₃ with 1 La for Ca in 8 formula units, made neutral, in the lowest arrangement found, stress-free", "what_changes": "what makes it neutral", "about": "These values are gathered from the members' own records, and the series may have further members that aren't given here. A pair of members is compared in the methods that have both. The methods disagree on it if two put it in opposite orders, each by more than any stated margin, and it's otherwise too close to tell if one is within that margin. Signs are counted likewise. A percentage is null where the mean size is within the margin. Agreement between methods doesn't show that they're right.", "quantities": [{"quantity": "1000 over the mean static permittivity", "methods_and_checks": ["DFT in VASP at 0 K, in small ordered cells, from structures that the learned potential PET-MAD proposed. Each functional has its own relaxations. A ferroelectric cell's permittivity is that of one frozen domain. So a dopant or strain that makes it more polar can lower it here, and yet raise it at room temperature, by bringing the Curie point nearer. No such permittivity has a check against measurements. Of the checks against measurements that bear on such cells, r²SCAN+rVV10 passed 2 and missed 3, as the members' records say. It missed the check of changes with doping and alloying. A doped cell is one arrangement in one shape of cell, either of which can decide the sign of a change. Undoped CaTiO₃'s permittivity in r²SCAN+rVV10 is about 290 to 590 along its axes, against a measured 170 at room temperature (quoted by Železný and others)."], "members": [{"member": "1 K for Ca", "note": "By formal charges, its ions' shifts give a polarisation in µC/cm² of 24.5 in r²SCAN+rVV10, 27.3 in PBEsol and 25.3 in the LDA. Its own record lists a doubt.", "r²SCAN+rVV10": 6.9, "PBEsol": 9.0, "LDA": 8.8}, {"member": "1 Li for Ca", "note": "By formal charges, its ions' shifts give a polarisation in µC/cm² of 20.1 in r²SCAN+rVV10, 21.3 in PBEsol and 18 in the LDA. Its own record lists a doubt.", "r²SCAN+rVV10": 8.6, "PBEsol": 7.9, "LDA": 9.7}, {"member": "1 N for O", "note": "By formal charges, its ions' shifts give a polarisation in µC/cm² of 4.8 in r²SCAN+rVV10, 5.8 in PBEsol and 2.5 in the LDA. Its own record lists a doubt.", "r²SCAN+rVV10": 4.5, "PBEsol": 4.9, "LDA": 5.9}, {"member": "1 Na for Ca", "note": "By formal charges, its ions' shifts give a polarisation in µC/cm² of 11.9 in r²SCAN+rVV10, 13.7 in PBEsol and 8.6 in the LDA. Its own record lists a doubt.", "r²SCAN+rVV10": 5.5, "PBEsol": 5.0, "LDA": 7.1}], "agreement": {"margin": 0.3, "all methods": {"on_each_member's_sign": {"agree": 4, "disagree": 0}, "on_each_pair's_order": {"agree": 4, "disagree": 1, "too_close_to_tell": 1}}, "PBEsol against r²SCAN+rVV10": {"on_each_member's_sign": {"agree": 4, "disagree": 0}, "on_each_pair's_order": {"agree": 4, "disagree": 1, "too_close_to_tell": 1}, "mean_difference": 0.325, "mean_absolute_difference_as_percent_of_the_mean_size": 14.5, "mean_absolute_difference_in_changes_between_members_as_percent_of_their_mean_size": 67.9}, "LDA against r²SCAN+rVV10": {"on_each_member's_sign": {"agree": 4, "disagree": 0}, "on_each_pair's_order": {"agree": 6, "disagree": 0}, "mean_difference": 1.5, "mean_absolute_difference_as_percent_of_the_mean_size": 23.5, "mean_absolute_difference_in_changes_between_members_as_percent_of_their_mean_size": 19.0}}}, {"quantity": "the permittivity between fields of ±1 MV/cm along the most polarisable axis", "methods_and_checks": ["DFT in VASP at 0 K, in small ordered cells, from structures that the learned potential PET-MAD proposed. Each functional has its own relaxations. Of the checks against measurements that bear on such cells, r²SCAN+rVV10 passed none and missed 1, as the members' records say. A doped cell is one arrangement in one shape of cell, either of which can decide the sign of a change."], "members": [{"member": "1 K for Ca", "note": "The field switches it in every functional. Its own record lists a doubt.", "r²SCAN+rVV10": 329.0, "PBEsol": 338.0, "LDA": 318.0}, {"member": "1 Li for Ca", "note": "The field switches it in r²SCAN+rVV10 and PBEsol. Its own record lists a doubt.", "r²SCAN+rVV10": 161.0, "PBEsol": 175.0, "LDA": 130.0}, {"member": "1 N for O", "note": "The field switches it in PBEsol. Its own record lists a doubt.", "r²SCAN+rVV10": 164.0, "PBEsol": 175.0, "LDA": 130.0}, {"member": "1 Na for Ca", "note": "Its own record lists a doubt.", "r²SCAN+rVV10": 160.0, "PBEsol": 168.0, "LDA": 133.0}], "agreement": {"margin": 9.5, "all methods": {"on_each_member's_sign": {"agree": 4, "disagree": 0}, "on_each_pair's_order": {"agree": 3, "disagree": 0, "too_close_to_tell": 3}}, "PBEsol against r²SCAN+rVV10": {"on_each_member's_sign": {"agree": 4, "disagree": 0}, "on_each_pair's_order": {"agree": 3, "disagree": 0, "too_close_to_tell": 3}, "mean_difference": 10.5, "mean_absolute_difference_as_percent_of_the_mean_size": 5.2, "mean_absolute_difference_in_changes_between_members_as_percent_of_their_mean_size": 3.9}, "LDA against r²SCAN+rVV10": {"on_each_member's_sign": {"agree": 4, "disagree": 0}, "on_each_pair's_order": {"agree": 3, "disagree": 0, "too_close_to_tell": 3}, "mean_difference": -25.8, "mean_absolute_difference_as_percent_of_the_mean_size": 12.7, "mean_absolute_difference_in_changes_between_members_as_percent_of_their_mean_size": 14.3}}}, {"quantity": "the gap, in eV", "methods_and_checks": ["DFT in VASP at 0 K, in small ordered cells, from structures that the learned potential PET-MAD proposed. Each functional has its own relaxations, but for the hybrids and any G₀W₀, which are on the r²SCAN+rVV10 structures. Of the checks against measurements that bear on such cells, HSE06 passed 1 and missed none, as the members' records say. A doped cell is one arrangement in one shape of cell, either of which can decide the sign of a change."], "members": [{"member": "1 K for Ca", "note": "Its own record lists a doubt.", "r²SCAN+rVV10": 3.0, "PBEsol": 2.67, "LDA": 2.62, "HSE06": 4.17, "dielectric-dependent hybrid": 4.14}, {"member": "1 Li for Ca", "note": "Its own record lists a doubt.", "r²SCAN+rVV10": 2.9, "PBEsol": 2.53, "LDA": 2.52, "HSE06": 4.08, "dielectric-dependent hybrid": 4.02}, {"member": "1 N for O", "note": "Its own record lists a doubt.", "r²SCAN+rVV10": 2.16, "PBEsol": 1.81, "LDA": 1.68, "HSE06": 3.17, "dielectric-dependent hybrid": 3.14}, {"member": "1 Na for Ca", "note": "Its own record lists a doubt.", "r²SCAN+rVV10": 2.82, "PBEsol": 2.43, "LDA": 2.39, "HSE06": 3.97, "dielectric-dependent hybrid": 3.9}], "agreement": {"margin": 0.02, "all methods": {"on_each_member's_sign": {"agree": 4, "disagree": 0}, "on_each_pair's_order": {"agree": 6, "disagree": 0}}, "PBEsol against r²SCAN+rVV10": {"on_each_member's_sign": {"agree": 4, "disagree": 0}, "on_each_pair's_order": {"agree": 6, "disagree": 0}, "mean_difference": -0.36, "mean_absolute_difference_as_percent_of_the_mean_size": 13.2, "mean_absolute_difference_in_changes_between_members_as_percent_of_their_mean_size": 7.7}, "LDA against r²SCAN+rVV10": {"on_each_member's_sign": {"agree": 4, "disagree": 0}, "on_each_pair's_order": {"agree": 6, "disagree": 0}, "mean_difference": -0.417, "mean_absolute_difference_as_percent_of_the_mean_size": 15.3, "mean_absolute_difference_in_changes_between_members_as_percent_of_their_mean_size": 13.5}, "HSE06 against r²SCAN+rVV10": {"on_each_member's_sign": {"agree": 4, "disagree": 0}, "on_each_pair's_order": {"agree": 6, "disagree": 0}, "mean_difference": 1.13, "mean_absolute_difference_as_percent_of_the_mean_size": 41.5, "mean_absolute_difference_in_changes_between_members_as_percent_of_their_mean_size": 20.4}, "dielectric-dependent hybrid against r²SCAN+rVV10": {"on_each_member's_sign": {"agree": 4, "disagree": 0}, "on_each_pair's_order": {"agree": 6, "disagree": 0}, "mean_difference": 1.08, "mean_absolute_difference_as_percent_of_the_mean_size": 39.7, "mean_absolute_difference_in_changes_between_members_as_percent_of_their_mean_size": 20.0}}}]}